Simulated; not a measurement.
{"formula": "Ba2Mg2CuP3", "space_group": "P6_3/mmc", "property": "infrared spectrum", "method": {"name": "r²SCAN, from the harmonic vibrations at Γ and the Born charges", "program": "dft", "known_error": "In our tests of r²SCAN on 200 measured infrared and Raman lines of 41 crystals, half of the frequencies were within 1.6% and nine in ten within 7%, soft ones worst, but no intensity was compared with a measurement."}, "notes": ["By symmetry, the optical modes are 3A1g + 3E1g + 5E2g, seen in Raman spectra alone; 4A2u + 4E1u, seen in infrared spectra alone; and 5B1g + 3B2u + 3E2u, seen in neither.", "Only a few kinds of bond are examined in naming a mode's motion, so it may also stretch others.", "The lines are at their harmonic, transverse frequencies. Stability away from Γ wasn't calculated. Intensities are areas, averaged over directions and for a mole of the formula as it's written. A relative one has the largest as 100, and is null where symmetry forbids the line. Brackets give the direction of the field that is absorbed. Only the main shares of the kinetic energy are given."], "structure": {"cell": {"a": 4.305, "c": 24.349}, "sites": [["Ba", "4e", 0, 0, 0.1573], ["Mg", "4f", "1/3", "2/3", 0.5384], ["Cu", "2c", "1/3", "2/3", 0.25], ["P", "2d", "1/3", "2/3", 0.75], ["P", "4f", "1/3", "2/3", 0.0699]], "relaxed_in": "r²SCAN", "starting_structure": "a calculated one, made by putting other elements into a structure from the Materials Project or the Crystallography Open Database and relaxing it with the learned potential PET-OMat"}, "values": {"infrared_active_lines": 8, "strongest_line_cm-1": 303, "its_intensity_km_per_mol": 1515, "total_intensity_km_per_mol": 3811, "highest_polar_longitudinal_frequency_cm-1": 368, "lines": [{"frequency_cm-1": 40, "symmetry": "E2g", "relative_intensity": null, "raman_active": true, "kinetic_energy": "Ba 66%, Cu 23%"}, {"frequency_cm-1": 44, "symmetry": "E2u", "relative_intensity": null, "raman_active": false, "kinetic_energy": "Ba 63%, P 20%, Mg 17%"}, {"frequency_cm-1": 64, "symmetry": "B1g", "relative_intensity": null, "raman_active": false, "kinetic_energy": "Ba 60%, Cu 29%"}, {"frequency_cm-1": 66, "symmetry": "E1g", "relative_intensity": null, "raman_active": true, "kinetic_energy": "Ba 96%"}, {"frequency_cm-1": 75, "symmetry": "B2u", "relative_intensity": null, "raman_active": false, "kinetic_energy": "Ba 56%, P 24%, Mg 20%"}, {"frequency_cm-1": 87, "symmetry": "E1u (⊥ c)", "relative_intensity": 0, "raman_active": false, "kinetic_energy": "Cu 53%, P 27%, Mg 20%"}, {"frequency_cm-1": 97, "symmetry": "E2g", "relative_intensity": null, "raman_active": true, "kinetic_energy": "Cu 64%, Ba 29%"}, {"frequency_cm-1": 102, "symmetry": "E2u", "relative_intensity": null, "raman_active": false, "kinetic_energy": "Ba 37%, Mg 32%, P 31%"}, {"frequency_cm-1": 107, "symmetry": "E1u (⊥ c)", "relative_intensity": 12, "raman_active": false, "kinetic_energy": "Ba 41%, Cu 21%, P 19%"}, {"frequency_cm-1": 121, "symmetry": "A1g", "relative_intensity": null, "raman_active": true, "kinetic_energy": "Ba 96%"}, {"frequency_cm-1": 123, "symmetry": "A2u (∥ c)", "relative_intensity": 2, "raman_active": false, "kinetic_energy": "Cu 79%"}, {"frequency_cm-1": 138, "symmetry": "B1g", "relative_intensity": null, "raman_active": false, "kinetic_energy": "Cu 69%, Ba 29%"}, {"frequency_cm-1": 146, "symmetry": "A2u (∥ c)", "relative_intensity": 32, "raman_active": false, "kinetic_energy": "P 48%, Ba 35%, Mg 16%"}, {"frequency_cm-1": 156, "symmetry": "E2g", "relative_intensity": null, "raman_active": true, "kinetic_energy": "P 60%, Mg 36%"}, {"frequency_cm-1": 156, "symmetry": "E1g", "relative_intensity": null, "raman_active": true, "kinetic_energy": "P 60%, Mg 36%"}, {"frequency_cm-1": 177, "symmetry": "B2u", "relative_intensity": null, "raman_active": false, "kinetic_energy": "Ba 44%, P 28%, Mg 28%"}, {"frequency_cm-1": 193, "symmetry": "E1u (⊥ c)", "relative_intensity": 51, "raman_active": false, "kinetic_energy": "P 86%", "motion": "stretches Cu–P"}, {"frequency_cm-1": 193, "symmetry": "E2g", "relative_intensity": null, "raman_active": true, "kinetic_energy": "P 86%", "motion": "stretches Cu–P"}, {"frequency_cm-1": 201, "symmetry": "A2u (∥ c)", "relative_intensity": 20, "raman_active": false, "kinetic_energy": "P 85%"}, {"frequency_cm-1": 229, "symmetry": "B1g", "relative_intensity": null, "raman_active": false, "kinetic_energy": "P 90%"}, {"frequency_cm-1": 268, "symmetry": "A1g", "relative_intensity": null, "raman_active": true, "kinetic_energy": "Mg 96%", "motion": "stretches Mg–P"}, {"frequency_cm-1": 268, "symmetry": "B1g", "relative_intensity": null, "raman_active": false, "kinetic_energy": "Mg 96%", "motion": "stretches Mg–P"}, {"frequency_cm-1": 286, "symmetry": "A1g", "relative_intensity": null, "raman_active": true, "kinetic_energy": "P 94%", "motion": "stretches Mg–P"}, {"frequency_cm-1": 286, "symmetry": "B1g", "relative_intensity": null, "raman_active": false, "kinetic_energy": "P 93%", "motion": "stretches Mg–P"}, {"frequency_cm-1": 303, "symmetry": "E2u", "relative_intensity": null, "raman_active": false, "kinetic_energy": "Mg 51%, P 49%", "motion": "stretches Mg–P"}, {"frequency_cm-1": 303, "symmetry": "E1u (⊥ c)", "relative_intensity": 100, "raman_active": false, "kinetic_energy": "Mg 51%, P 49%", "motion": "stretches Mg–P"}, {"frequency_cm-1": 310, "symmetry": "E2g", "relative_intensity": null, "raman_active": true, "kinetic_energy": "Mg 63%, P 37%", "motion": "stretches Mg–P"}, {"frequency_cm-1": 310, "symmetry": "E1g", "relative_intensity": null, "raman_active": true, "kinetic_energy": "Mg 63%, P 37%", "motion": "stretches Mg–P"}, {"frequency_cm-1": 337, "symmetry": "A2u (∥ c)", "relative_intensity": 33, "raman_active": false, "kinetic_energy": "Mg 58%, P 41%", "motion": "stretches Mg–P"}, {"frequency_cm-1": 369, "symmetry": "B2u", "relative_intensity": null, "raman_active": false, "kinetic_energy": "Mg 52%, P 48%", "motion": "stretches Mg–P"}]}, "ground_state": {"method": "r²SCAN", "program": "dft", "energy_above_hull_meV_per_atom": 7, "magnetic_order": "none"}, "notes_on_the_results": {"notes": ["The Born charges, as means over directions and each element's atoms, are 2.75 for Ba, 1.72 for Mg, 0.38 for Cu and −3.10 for P. A line's dipole needn't follow from the mean Born charges, since their principal values run from −0.60 to 0.87 for Cu.", "The remaining notes are on the crystal's structure and ground state.", "At its size, the gap in r²SCAN is typically 20 to 40% too narrow, by our tests, and can be under half the real one."]}, "run_times": {"this_property": ["r²SCAN DFPT Γ-point phonons, permittivity and Born charges with their ground state (16 atoms, 98 k-points, 588-point k-mesh for the density and further k-points of its own for the field's response): 2.3 min on 16 vCPUs (AMD EPYC)."]}}